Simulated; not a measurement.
{"formula": "CeMgPa2O8", "space_group": "I-4m2", "property": "Bader charges", "method": {"name": "r²SCAN, with Bader's analysis of the density", "program": "our DFT code", "known_error": "In our tests on over 100 crystals, our DFT code's and VASP's mean charges of an element differed by 0.01 e in the median, and by about 0.3 e at most, in perchlorates, where our DFT code's match a calculation with all the electrons."}, "notes": ["A Bader charge is not an oxidation state: in a salt it's usually smaller, and in an alloy it also counts how the atoms share the space.", "Our own script averages the atoms' charges, and gives any maximum of the density on a bond between two like atoms of a non-metal or metalloid to those atoms.", "The values leave out spin–orbit coupling.", "The remaining notes are on the crystal's structure and ground state.", "Few compounds of Pa have been made, so a missing competing phase is likelier than usual.", "Where empty 5f levels set the gap, that in r²SCAN can be far narrower than a hybrid functional's, and we haven't tested it against measurement."], "values": {"mean_charges_e": {"Ce": 2.4, "Mg": 1.8, "Pa": 2.98, "O": -1.27}, "mean_basin_volumes_Å3": {"Ce": 14.6, "Mg": 5.3, "Pa": 14.8, "O": 12.7}}, "structure": {"cell": {"a": 5.328, "c": 10.637}, "sites": [["Ce", "2a", 0, 0, 0], ["Mg", "2c", 0, 0.5, 0.25], ["Pa", "2b", 0, 0, 0.5], ["Pa", "2d", 0, 0.5, 0.75], ["O", "16j", 0.2427, 0.2489, 0.6255]], "relaxed_in": "r²SCAN", "starting_structure": "a calculated one from the Alexandria database"}, "ground_state": {"method": "r²SCAN", "program": "our DFT code", "energy_above_hull_meV_per_atom": 2, "magnetic_order": "none"}, "run_times": {"this_property": ["Our DFT code, r²SCAN single point with Bader charges (12 atoms, 245 k-points): 39 s on 4 vCPUs (Intel Xeon)."]}}